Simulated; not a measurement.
{"title": "On AgCl(100), one Ag atom takes 2 NH₃", "sort": "ligand addition", "process": "A model of a step in thermal atomic layer etching. Materials and reagents are varied systematically, so this pair needn't be a known or workable etch.", "surface": "AgCl(100). The reacting atom is one of the top Ag atoms, chosen for its low coordination. It starts with 4 Cl as neighbours, of which no Cl is terminal.", "notation": "Each energy is that of its equation's right side less the left, so it's negative where energy is released. What isn't in square brackets is a gas.", "series": [{"series": "On chlorides, heavier halides and chlorinated surfaces, a metal atom takes 2 NH₃", "what_changes": "the surface", "here": "AgCl(100)"}, {"series": "On AgCl(100), one Ag atom takes 2 of a neutral base", "what_changes": "the ligand", "here": "NH₃"}, {"series": "On AgCl(100), one Ag atom takes one NH₃ after another", "what_changes": "their number", "here": 2}], "method": {"slab": "The slab was cut from the crystal, at r²SCAN+rVV10's lattice, as a stoichiometric and nonpolar one whose ending the learned potential PET-MAD chose. Both its sides were relaxed in r²SCAN+rVV10 before its lowest atoms were held. As it relaxed, its top layer sheared, which made the Ag–Cl bonds there very uneven. For this record DFT relaxed all but the 24 held atoms of the slab's 96 (Ag₄₈Cl₄₈), in a periodic cell of 14.02 by 14.02 Å at 67° (1.81 nm²) that is 27.5 Å high.", "dft": "Plane-wave PAW DFT in our DFT code, with a cutoff of 570 eV (around which the plane waves fade out), the Γ point alone, Gaussian smearing of 0.02 eV and a dipole correction. Each gas is one molecule in a box, at the same cutoff. Structures were converged on r²SCAN+rVV10's own forces, to 0.03 eV/Å unless a doubt says otherwise, by our optimiser, in which a learned potential only chooses the next point. Each energy is then a single point with a search for lower electronic states, magnetic ones included. The values in HSE06-D3(BJ), rev-vdW-DF2, RPBE and ωB97M-V are such single points on r²SCAN+rVV10's structures, and not those methods' own minima or saddles. RPBE has no dispersion term, so can put a state that dispersion binds, as it does a large adsorbed molecule, far too high.", "search": "Each changed surface was searched with the potential PET-MAD-S 1.6, learned from r²SCAN without spin, with D3(BJ) added, in 144 to 528 relaxations from random starts, short hot dynamics, ligands placed anew and hops of anions. Only forms in which every ligand is whole and bonded to the reacting atom, and no other metal atom has moved by over 1.6 Å, were counted. Those counts include a deeper search, from new starts and with more moves of anions, for the surface with 2 NH₃ on its Ag atom and the surface without its Ag atom and 1 Cl. The vacancy was also searched without the limit on moves, which gained 0.1 eV at most. Molecules' shapes and spins were searched with the learned potential OrbMol-v2. DFT relaxed the lowest one or few of each, and its own lowest is given. A lower form may exist.", "crystal": "The bulk crystal is AgCl in the space group Fm-3m, relaxed in r²SCAN+rVV10, with a 7×7×7 mesh of k-points."}, "known_errors": ["This sort of step hasn't been checked against measurements on surfaces.", "A search with twice the effort and another seed led DFT to a form of one of the changed surfaces over 0.1 eV lower in 11 of 46 repeated cases (by up to 1.33 eV). Those repeats were made without any deeper search. On halides, slabs with 1.5 to 2.1 times the atoms changed 12 cases' energies by 0.076 eV on average (2.1% of their mean size), and by at most 0.22. VASP, on the same structures and where it found the same total moments, changed 26 cases' energies by 0.035 eV on average (1.3% of their mean size), and by at most 0.18. A finer k-mesh changed 24 cases' energies by 0.007 eV on average (0.2% of their mean size), and by at most 0.08.", "With two or more ligands on the atom, one search alone can miss a far lower form. ", "Molecules and crystals passed our check of the changes between like cases, against measured or tabulated enthalpies, which include the vibrations that these energies lack. r²SCAN+rVV10's mean errors, with their shares of the enthalpies' mean size, were 0.17 eV (5%) for 19 sublimations of halides, 0.10 eV (9%) for 13 gaseous dimers and adducts, 0.31 eV (33%) for 9 gas reactions that each exchange two to four F for Cl (half of it from InF₃ alone) and 0.33 eV (35%) for 4 reactions that form gaseous acetylacetonates. In the first two groups its values mostly lie above the enthalpies. On r²SCAN+rVV10's structures the four shares were 4, 8, 50 and 52% in HSE06-D3(BJ); 11, 10, 39 and 46% in rev-vdW-DF2; 43, 42, 41 and 53% in RPBE; 4, 5, 35 and 24% in ωB97M-V.", "Energies are electronic ones, extrapolated to no smearing, with no zero-point, thermal or entropy terms and no spin–orbit coupling. They hold for this slab and coverage, and the slab's size wasn't varied for this case.", "These are differences between minima. No barrier was calculated, nor any decomposition of the ligands, and each gas is the one written molecule, though some would condense or form larger ones."], "doubts": ["Some of these results are doubtful; see the notes after them."], "values": [{"quantity": "energy to take up the last ligand", "definition": "[the surface with 1 NH₃ on its Ag atom] + NH₃ → [the surface with 2 NH₃ on its Ag atom]", "eV": {"r²SCAN+rVV10": -0.57, "HSE06-D3(BJ)": -0.62, "rev-vdW-DF2": -0.67, "RPBE": -0.64, "ωB97M-V": -0.55}, "agreement": "The 4 methods with dispersion agree on the sign, and span 0.12 eV, or 21% of r²SCAN+rVV10's value. RPBE, without dispersion, has the same sign as r²SCAN+rVV10."}, {"quantity": "energy for the atom to leave as its plain halide", "definition": "[the starting surface] → [the surface without its Ag atom and 1 Cl] + AgCl", "eV": {"r²SCAN+rVV10": 3.09, "HSE06-D3(BJ)": 2.92, "rev-vdW-DF2": 2.4, "RPBE": 0.99, "ωB97M-V": 3.15}, "agreement": "The 4 methods with dispersion agree on the sign, and span 0.75 eV, or 24% of r²SCAN+rVV10's value. RPBE, without dispersion, has the same sign as r²SCAN+rVV10."}], "notes": ["The potential found no form of AgCl(NH₃)₂ that holds together. So the values that need it aren't given.", "In the search for the surface with 2 NH₃ on its Ag atom, the learned potential met a form 0.19 eV below its own lowest, in which a ligand was no longer bonded to the reacting atom, and which DFT didn't calculate. That form was passed over, so the state may be metastable.", "With 2 NH₃, the Ag atom has moved 3.3 Å from its site, and is already partly removed."], "states": {"about": "All of these are r²SCAN+rVV10's, unless a key names another method. An atom's number is its place in the cell, and a bonded neighbour is any atom within about 1.3 times the sum of the covalent radii. A slab's gap and edges are those of the whole thin slab at its k-points, surface states and underside included, so they aren't the material's own. The dipole is the whole cell's, and is positive where its positive end is on top. Numbers differ from state to state. Positions are those of the reacting atom, its ligands and their bonded neighbours, or of the atoms around a vacancy, with the vacuum along +z.", "each": [{"state": "the starting surface", "formula": "Ag₄₈Cl₄₈", "bonded_neighbours_Å": {"Ag46": "Cl79 2.55, Cl84 2.58, Cl71 2.71, Cl83 2.85"}, "bonds_that_tie_it_to_the_surface_Å": {"Ag46": [2.55, 2.58, 2.71, 2.85]}, "bader_charges_e": {"Ag46": 0.59}, "gap_eV": {"r²SCAN+rVV10": 1.77, "HSE06-D3(BJ)": 2.72}, "band_edges_from_the_vacuum_eV": {"r²SCAN+rVV10": {"highest_filled": -6.19, "lowest_empty": -4.42}, "HSE06-D3(BJ)": {"highest_filled": -6.84, "lowest_empty": -4.13}}, "dipole_e_Å": -0.01, "positions_Å": "Ag46 6.80 3.59 14.07; Cl71 6.50 4.35 11.48; Cl79 9.25 3.05 14.49; Cl83 6.01 0.88 14.49; Cl84 4.42 4.50 14.48"}, {"state": "the surface with 1 NH₃ on its Ag atom", "formula": "Ag₄₈NH₃Cl₄₈", "other_starts_relaxed_by_dft_lie_higher_by_eV": [0.0, 0.1], "bonded_neighbours_Å": {"Ag46": "N97 2.22, Cl71 2.44"}, "bonds_that_tie_it_to_the_surface_Å": {"Ag46": [2.44]}, "ligands'_bonds_to_metal_atoms_Å": ["NH₃: N97–Ag46 2.22"], "rise_from_its_starting_place_Å": -0.17, "bader_charges_e": {"Ag46": 0.57, "N97": -1.07, "sum over the ligands": 0.15}, "gap_eV": {"r²SCAN+rVV10": 1.78, "HSE06-D3(BJ)": 2.71}, "dipole_e_Å": 0.37}, {"state": "the surface with 2 NH₃ on its Ag atom", "formula": "Ag₄₈N₂H₆Cl₄₈", "other_starts_relaxed_by_dft_lie_higher_by_eV": [0.0, 0.03], "bonded_neighbours_Å": {"Ag46": "N101 2.15, N97 2.16, Ag45 2.93"}, "bonds_that_tie_it_to_the_surface_Å": {"Ag46": "none"}, "ligands'_bonds_to_metal_atoms_Å": ["NH₃: N97–Ag46 2.16", "NH₃: N101–Ag46 2.15"], "rise_from_its_starting_place_Å": 2.4, "bader_charges_e": {"Ag46": 0.53, "N97": -1.09, "N101": -1.08, "sum over the ligands": 0.32}, "gap_eV": {"r²SCAN+rVV10": 1.76, "HSE06-D3(BJ)": 2.7}, "band_edges_from_the_vacuum_eV": {"r²SCAN+rVV10": {"highest_filled": -5.24, "lowest_empty": -3.48}, "HSE06-D3(BJ)": {"highest_filled": -5.89, "lowest_empty": -3.18}}, "dipole_e_Å": 0.94, "positions_Å": "Ag45 5.10 6.69 13.81; Ag46 5.55 5.55 16.46; N97 4.28 7.23 16.94; H98 4.67 8.09 16.57; H99 4.12 7.36 17.94; H100 3.37 7.12 16.49; N101 6.78 3.80 16.22; H102 7.12 3.36 17.07; H103 7.60 4.02 15.66; H104 6.28 3.08 15.71"}, {"state": "NH₃", "formula": "NH₃", "bader_charges_e": {"N1": -1.05}}, {"state": "the surface without its Ag atom and 1 Cl", "formula": "Ag₄₇Cl₄₇", "other_starts_relaxed_by_dft_lie_higher_by_eV": [0.01, 0.16], "bonded_neighbours_Å": {"Cl69": "Ag24 2.60, Ag30 2.71, Ag34 2.71, Ag33 2.76, Ag32 2.86", "Cl82": "Ag39 2.48, Ag46 2.49, Ag34 2.65", "Ag34": "Cl82 2.65, Cl69 2.71, Cl58 2.76, Cl66 2.82, Cl67 2.84, Cl52 2.86", "Cl81": "Ag45 2.51, Ag33 2.61, Ag38 2.66", "Ag24": "Cl69 2.60, Cl77 2.65, Cl54 2.75, Cl60 2.76, Cl58 2.77", "Ag41": "Cl79 2.47, Cl74 2.50, Cl54 2.70", "Ag33": "Cl81 2.61, Cl68 2.69, Cl69 2.76, Cl66 2.79, Cl62 2.82", "Ag46": "Cl82 2.49, Cl72 2.54, Cl66 2.76"}, "gap_eV": {"r²SCAN+rVV10": 1.71, "HSE06-D3(BJ)": 2.66}, "dipole_e_Å": -0.06, "positions_Å": "Ag24 9.19 3.85 11.72; Ag33 3.93 4.81 11.72; Ag34 5.93 1.69 11.89; Ag41 9.21 6.26 14.03; Ag46 3.26 1.93 14.31; Cl69 6.64 4.30 11.65; Cl81 3.79 4.83 14.33; Cl82 5.59 1.06 14.45"}, {"state": "AgCl", "formula": "AgCl", "bonded_neighbours_Å": {"Ag1": "Cl2 2.28"}, "bader_charges_e": {"Ag1": 0.55, "Cl2": -0.55}}]}, "notes_on_the_results": {"doubts": ["As it relaxed in r²SCAN+rVV10, the slab sheared. Every Ag now has another at about 3.1 Å, against 3.9 in the crystal, so this may not be the real face.", "In the surface with 2 NH₃ on its Ag atom no anion ties that atom to the surface, and AgN₂H₆ is held as a cation, with a Bader charge of +0.9. So that state is an ion pair, and not an adsorbed neutral molecule."]}, "run_times": ["r²SCAN+rVV10 relaxation in our DFT code, with the learned potential PET-MAD choosing the steps, 14 runs (94 to 104 atoms): 35 to 315 s each on 16 vCPUs (AMD EPYC, Intel Xeon).", "r²SCAN+rVV10 single point in our DFT code, with a search for lower electronic states, 14 runs (94 to 104 atoms): 94 to 466 s each on 16 vCPUs (AMD EPYC, Intel Xeon, Intel Xeon 6975P-C).", "search for low forms with the learned potential PET-MAD and D3(BJ), 7 runs (94 to 104 atoms): 1,051 to 2,705 s each on 16 vCPUs (AMD EPYC, Intel Xeon).", "search for low forms with the learned potential PET-MAD and D3(BJ) (96 atoms): 1,474 s on 32 vCPUs (AMD EPYC).", "rev-vdW-DF2 single point in our DFT code, with a search for lower electronic states, 5 runs (94 to 104 atoms): 47 to 205 s each on 16 vCPUs (AMD EPYC, Intel Xeon).", "RPBE single point in our DFT code, with a search for lower electronic states, 5 runs (94 to 104 atoms): 36 to 145 s each on 16 vCPUs (AMD EPYC, Intel Xeon).", "HSE06-D3(BJ) single point in our DFT code, with a search for lower electronic states, 3 runs (94 to 96 atoms): 20 to 24 s each on one H200.", "ωB97M-V single point in our DFT code, with a search for lower electronic states, 3 runs (94 to 96 atoms): 50 to 63 s each on one H200.", "HSE06-D3(BJ) single point in our DFT code, with a search for lower electronic states, 2 runs (100 to 104 atoms): 26 to 28 s each on one H100.", "ωB97M-V single point in our DFT code, with a search for lower electronic states, 2 runs (100 to 104 atoms): 60 to 61 s each on one H100.", "search for a molecule's low forms with the learned potential OrbMol-v2, 3 runs (2 to 10 atoms): 11 to 22 s each on 8 vCPUs (AMD EPYC).", "r²SCAN+rVV10 relaxation of a molecule in our DFT code, with the learned potential OrbMol-v2 choosing the steps, 2 runs (2 to 4 atoms): 13 to 15 s each on 16 vCPUs (AMD EPYC).", "r²SCAN+rVV10 single point of a molecule in our DFT code, with a search for lower electronic states, 2 runs (2 to 4 atoms): 36 to 40 s each on 8 vCPUs (AMD EPYC).", "rev-vdW-DF2 single point of a molecule in our DFT code, with a search for lower electronic states, 2 runs (2 to 4 atoms): 23 to 26 s each on 8 vCPUs (AMD EPYC).", "RPBE single point of a molecule in our DFT code, with a search for lower electronic states, 2 runs (2 to 4 atoms): 12 s each on 8 vCPUs (AMD EPYC).", "HSE06-D3(BJ) single point of a molecule in our DFT code, with a search for lower electronic states, 2 runs (2 to 4 atoms): 23 to 25 s each on 8 vCPUs (AMD EPYC).", "ωB97M-V single point of a molecule in our DFT code, with a search for lower electronic states, 2 runs (2 to 4 atoms): 62 to 68 s each on 8 vCPUs (AMD EPYC).", "r²SCAN+rVV10 single point of the bulk crystal in our DFT code, with a search for lower electronic states (2 atoms): 4 s on 16 vCPUs (AMD EPYC).", "rev-vdW-DF2 single point of the bulk crystal in our DFT code, with a search for lower electronic states (2 atoms): 7 s on 16 vCPUs (AMD EPYC).", "RPBE single point of the bulk crystal in our DFT code, with a search for lower electronic states (2 atoms): 3 s on 16 vCPUs (AMD EPYC).", "HSE06-D3(BJ) single point of the bulk crystal in our DFT code, with a search for lower electronic states (2 atoms): 17 s on one H200.", "ωB97M-V single point of the bulk crystal in our DFT code, with a search for lower electronic states (2 atoms): 15 s on one H200."]}